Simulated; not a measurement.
{"formula": "Cs2TmLuS4", "space_group": "P-3m1", "property": "effective masses", "method": {"name": "r²SCAN+rVV10 without spin–orbit coupling or phonons, as the bare bands' conductivity masses, averaged over each edge's carriers at 300 K", "program": "Our DFT code and BoltzTraP2 26.3.1", "known_error": "We have no test with 4f electrons in the core, and in our tests against HSE06 with spin–orbit coupling, r²SCAN's mean masses were 8% off for the electrons of 12 semiconductors and 13% off for the holes of nine, which were mostly too light."}, "notes": ["A carrier's mass is the harmonic mean over directions.", "The distance to the next band is the least at one k-point, among the states within 0.1 eV of the edge.", "Real 4f levels, which are left out, can lie within the gap, and then take the place of a band edge.", "Spin–orbit coupling splits a degenerate valence top, and can make the holes' density-of-states mass lighter.", "The remaining notes are on the crystal's structure and ground state.", "Tm is calculated as trivalent, with its 4f electrons held in the core, so their moment and levels are left out. Its PAW file is pslibrary's, regenerated with an added f projector that was set by agreement with VASP.", "Tm's empty 4f level may really lie below the conduction band, and narrow the gap.", "The gap in r²SCAN+rVV10 is usually too narrow, unless a real 4f level lies inside it."], "values": {"electron_mass_mₑ": 0.47, "electron_masses_by_direction_mₑ": {"in the ab plane": 0.44, "along c": 0.53}, "electron_density_of_states_mass_mₑ": 1.1, "effective_density_of_conduction_states_at_300_K_per_cm3": 2.9e+19, "conduction_bottom_at": "M", "distance_to_the_next_conduction_band_eV": 0.39, "hole_mass_mₑ": 1.0, "hole_masses_by_direction_mₑ": {"in the ab plane": 0.71, "along c": 24}, "hole_density_of_states_mass_mₑ": 2.5, "effective_density_of_valence_states_at_300_K_per_cm3": 9.7e+19, "valence_top_at": "Γ", "distance_to_the_next_valence_band_eV": 0.0}, "structure": {"cell": {"a": 3.983, "c": 15.968}, "sites": [["Cs", "2d", "1/3", "2/3", 0.2505], ["Tm", "1a", 0, 0, 0], ["Lu", "1b", 0, 0, 0.5], ["S", "2d", "1/3", "2/3", 0.5898], ["S", "2d", "1/3", "2/3", 0.9092]], "relaxed_in": "r²SCAN+rVV10", "starting_structure": "a calculated one from the Open Quantum Materials Database"}, "ground_state": {"method": "r²SCAN+rVV10", "program": "our DFT code", "energy_above_hull_meV_per_atom": 0, "magnetic_order_without_4f_moments": "none"}, "notes_on_the_results": {"notes": ["Two bands meet at the valence top, to within 5 meV."]}, "run_times": {"this_property": ["Our DFT code, r²SCAN+rVV10 single point with band energies, 3 runs (8 atoms, 72 k-points): from 7 s (bands at 1 k-point) to 16 s (bands at 37 k-points) on 4 vCPUs (Intel Xeon), summing to 37 s.", "Our DFT code, r²SCAN+rVV10 single point with band energies, 4 runs (8 atoms, 72 k-points): from 8 s (bands at 143 k-points) to 20 s (bands at 320 k-points) on 16 vCPUs (Intel Xeon), summing to 56 s.", "BoltzTraP2, band interpolation and Boltzmann transport (8 atoms, 8 bands, 432 irreducible k-points): 42 s on 4 vCPUs (AMD EPYC).", "Together these used 20 vCPU-minutes."]}}